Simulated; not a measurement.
{"subject": "Diffusion of one Co adatom on Rh(110)", "series": ["Adatoms on Rh(110), in which the adatom changes", "Co adatoms on metals' fcc (110) faces, in which the substrate's metal changes"], "substrate": "The cell has Rh₈₄ and one adatom, in 10.69 × 11.34 Å at 90°, and is 23.5 Å high. It was cut from the fcc crystal (a = 3.780 Å in PBEsol), with close-packed rows along x, and its lowest 36 atoms are held. The clean slab was relaxed in each semilocal method, also from one random shake, which found nothing lower by over 0.02 eV. No other reconstruction was tried, whatever the real face does.", "method": {"PBEsol": "Plane-wave PAW in the DFT code, with a cutoff of 420 eV (the middle of a smooth one), 3 × 3 k-points centred on Γ, Gaussian smearing of 0.15 eV extrapolated to zero, and a dipole correction. Spin is collinear, with a free moment. Each site and saddle is converged to 0.03 eV/Å on DFT's own forces, and each saddle's DFT curvature along its path is negative or nearly zero, unless a doubt says otherwise. Forces had an SCF tolerance of 1e-6 eV an atom, which is looser than the default. Each energy had the default, and the program's search for lower electronic states. In a magnetic slab that search keeps the order of the slab's moments.", "r²SCAN+rVV10": "Converged in the same way at its own lattice constant (+0.2%), with a cutoff of 510 eV. Its points began at PBEsol's, and it had no search of its own for other sites or paths.", "RPBE": "Converged in the same way at its own lattice constant (+1.9%), with a cutoff of 420 eV. Its points began at PBEsol's, and it had no search of its own for other sites or paths.", "search": "The learned potential PET-OMat-S v1.0.0, corrected to this case's 21 PBEsol points, proposed the structures. From 7 unlike places it found 1 site and traced 2 paths between sites, and 2 exchanges with one surface atom, of which DFT followed the lowest if it came within about 0.6 eV of the hops. Every energy here is DFT's, but which sites a saddle joins, and the stability of each point in other directions, rest on that corrected potential.", "left_out": "The energies have no zero-point or thermal part, and no spin–orbit coupling. The cell is neutral, and the surface has no defects but those named."}, "known_errors": ["Against 87 measured barriers on flat faces, mostly of metals, r²SCAN+rVV10's median error is 26% (0.08 eV), more often too high than too low, which misses our mark of 20%. Between cases that share an adatom or a substrate and differ by over 0.1 eV, it has the right order in 169 of 186 pairs, with a mean error of 47% of the mean difference. The measurements have errors too, and those of different laboratories sometimes differ severalfold. On the 67 that all three have, the median errors are 25% in r²SCAN+rVV10, 26% in PBEsol and 19% in RPBE.", "Against 26 measured adsorption energies of metal atoms, nearly all on metals, r²SCAN+rVV10's median error is 26% (0.53 eV; always guessing the measured median gives 15%), and it binds too strongly in 21. That misses our mark of 10%.", "A harder search from other starts, begun on another potential, was made for 24 random cases of this sort. It changed none of 31 barriers by over 0.03 eV, and 2 more had a value in only one of the searches. Rearranged structures are only met by chance, and it met one over 0.1 eV below the usual search's lowest in 1 of those cases. In one its lowest site was 1.6 eV (20%) higher.", "In 15 random cases on flat metals, two more layers with a finer k-mesh and more vacuum changed barriers by a mean of 0.01 eV (2% of their mean size) and at most 0.03 eV, and adsorption energies by a mean of 0.04 eV (1% or less of their mean size) and at most 0.14 eV. In 1 case the larger cell gave no barrier. In one more the two cells' lowest sites were unlike structures, 2.8 eV apart.", "In 11 random cases on flat metals, a wider cell changed barriers by a mean of 0.01 eV (3% of their mean size) and at most 0.07 eV, and adsorption energies by a mean of 0.04 eV (1% of their mean size) and at most 0.11 eV. In one more the two cells' lowest sites were unlike structures, 1.1 eV apart."], "meanings": "An adsorption energy is from the clean slab and the free atom, and is negative where the atom binds. A barrier for hopping is the highest saddle on the lowest route that was found from the adatom's lowest site to a copy of it, less that site's energy. A structure counts as rearranged, and not as a site, if an atom of the slab has left its place, or if the adatom lies over 2 Å below where it would touch the slab from above (by covalent radii). In an exchange the adatom takes a surface atom's place, and that atom becomes the adatom. Its barrier also counts from the lowest site.", "doubts": ["Some of these results are doubtful; see the notes after them."], "energies_eV": {"barrier for hopping, in the easiest direction": {"PBEsol": 0.475, "r²SCAN+rVV10": 0.443, "RPBE": 0.397}, "barrier for hopping, in any other direction": {"PBEsol": 1.456, "r²SCAN+rVV10": 1.363, "RPBE": 1.171}, "barrier for exchange with a surface atom": {"PBEsol": 0.841, "r²SCAN+rVV10": 0.595, "RPBE": 0.707}, "adsorption energy": {"PBEsol": -5.188, "r²SCAN+rVV10": -4.551, "RPBE": -3.85}}, "agreement_between_methods": ["The barrier for hopping spans 0.078 eV among these 3 methods, or 18% of their mean size.", "The adsorption energy spans 1.338 eV among these 3 methods, or 30% of their mean size.", "Of the easiest hop and exchange, the easiest hop is lower in PBEsol, r²SCAN+rVV10 and RPBE.", "They agree on the sign of each energy that more than one of them gives."], "rates_per_second": {"about": "At 25, 100, 250 and 400 °C, for crossing one copy of that saddle from the site that its barrier counts from, by transition-state theory with no tunnelling or recrossing. Every method takes PBEsol's prefactors, which treat the adatom alone, on a held slab, as a quantum harmonic oscillator. The prefactors haven't been checked against measurements, and an error of 0.1 eV in a barrier changes a rate 49-fold at 25 °C and 5.6-fold at 400 °C.", "hopping, in the easiest direction": {"prefactor": "2.1e12, 2.1e12, 2.1e12, 2.1e12 (from vibrations of 2.7, 4.3 and 6.7 THz at the site, and 5.5 and 6.6 THz across the saddle)", "PBEsol": "2.0e4, 8.1e5, 5.6e7, 5.9e8", "r²SCAN+rVV10": "6.9e4, 2.2e6, 1.1e8, 1.0e9", "RPBE": "4.1e5, 9.2e6, 3.2e8, 2.3e9", "fastest_over_slowest": "21, 11, 5.6, 3.8"}, "hopping, in any other direction": {"prefactor": "2.2e12, 2.2e12, 2.2e12, 2.2e12 (from vibrations of 2.7, 4.3 and 6.7 THz at the site, and 5.1 and 6.9 THz across the saddle)", "PBEsol": "5.4e-13, 4.8e-8, 2.1e-2, 2.8e1", "r²SCAN+rVV10": "2.0e-11, 8.7e-7, 1.6e-1, 1.4e2", "RPBE": "3.6e-8, 3.4e-4, 1.2e1, 3.8e3", "fastest_over_slowest": "6.6e4, 7.1e3, 5.6e2, 1.4e2"}, "exchange with a surface atom": {"prefactor": "2.1e12, 2.1e12, 2.1e12, 2.1e12 (assumed to be that for hopping in the easiest direction, so these rates may be tenfold off or more)", "PBEsol": "1.3e-2, 9.3e0, 1.7e4, 1.1e6", "r²SCAN+rVV10": "1.8e2, 1.9e4, 3.9e6, 7.4e7", "RPBE": "2.4e0, 6.0e2, 3.3e5, 1.1e7", "fastest_over_slowest": "1.4e4, 2.1e3, 2.3e2, 69"}}, "routes_in_PBEsol": {"barrier for hopping, in the easiest direction": "The route runs along the close-packed rows. On the corrected potential the route has 1 move, of 2.7 Å, and advances by (2.7, 0.0) Å.", "barrier for hopping, in any other direction": "The route runs across the close-packed rows. On the corrected potential the route has 1 move, of 3.8 Å, and advances by (0.0, -3.8) Å.", "barrier for exchange with a surface atom": "On the corrected potential the Rh atom that is pushed out ends 4.5 Å from where the adatom was, across the close-packed rows."}, "sites_and_saddles_in_PBEsol": {"lowest site": {"place": "a hollow of the trough", "nearest_neighbours_A": "1 Rh at 2.39, 2 Rh at 2.50, 2 Rh at 2.51", "height_over_the_clean_slab's_outermost_atom_A": 1.1, "most_displaced_atom_of_the_slab": "Rh, by 0.10 Å", "adatom's_Bader_charge_e": 0.26, "adatom's_Hirshfeld_moment_muB": 2.03, "cell's_moment_muB": 2.96, "change_in_the_work_function_eV": -0.05, "atoms_around_the_adatom_A": "Co 0.00 0.00 0.00; Rh 0.01 0.00 -2.39; Rh -1.33 -1.84 -1.06; Rh -1.33 1.84 -1.06; Rh 1.35 -1.84 -1.06; Rh 1.35 1.84 -1.06; Rh -2.68 0.00 -2.31; Rh 2.70 0.00 -2.31"}, "saddle of the hop in the easiest direction": {"energy_over_the_lowest_site_eV": 0.475, "place": "a long bridge, in the trough", "nearest_neighbours_A": "2 Rh at 2.29, 2 Rh at 2.55", "height_over_the_clean_slab's_outermost_atom_A": 1.03, "most_displaced_atom_of_the_slab": "Rh, by 0.17 Å", "adatom's_Bader_charge_e": 0.29, "adatom's_Hirshfeld_moment_muB": 2.09, "cell's_moment_muB": 2.85, "change_in_the_work_function_eV": -0.09, "adatom's_rough_share_of_the_motion_along_the_path": 0.93, "atoms_around_the_adatom_A": "Co 0.00 0.00 0.00; Rh 0.00 -2.06 -1.02; Rh 0.00 2.06 -1.02; Rh -1.33 0.00 -2.18; Rh 1.33 0.00 -2.18; Rh -2.68 1.91 -1.01; Rh -2.68 -1.91 -1.01; Rh 2.68 1.91 -1.01; Rh 2.68 -1.91 -1.01; Rh 0.00 1.90 -3.61; Rh 0.00 -1.90 -3.61"}, "saddle of the hop in another direction": {"energy_over_the_lowest_site_eV": 1.456, "place": "a short bridge, on a row", "nearest_neighbours_A": "2 Rh at 2.24", "height_over_the_clean_slab's_outermost_atom_A": 1.75, "most_displaced_atom_of_the_slab": "Rh, by 0.12 Å", "adatom's_Bader_charge_e": 0.24, "adatom's_Hirshfeld_moment_muB": 2.14, "cell's_moment_muB": 2.9, "change_in_the_work_function_eV": -0.29, "adatom's_rough_share_of_the_motion_along_the_path": 0.98, "atoms_around_the_adatom_A": "Co 0.00 0.00 0.00; Rh -1.45 0.01 -1.71; Rh 1.45 0.01 -1.71; Rh 0.00 -1.86 -2.93; Rh 0.00 1.87 -2.93; Rh -1.33 -3.77 -1.74; Rh 1.33 -3.77 -1.74; Rh -1.33 3.79 -1.74; Rh 1.33 3.79 -1.74; Rh -4.03 0.01 -1.75; Rh 4.03 0.01 -1.75; Rh -2.68 -1.89 -2.95; Rh 2.68 -1.89 -2.95; Rh -2.68 1.90 -2.95; Rh 2.68 1.90 -2.95"}, "saddle of the exchange": {"energy_over_the_lowest_site_eV": 0.841, "nearest_neighbours_A": "1 Rh at 2.29, 2 Rh at 2.38, 1 Rh at 2.73", "height_over_the_clean_slab's_outermost_atom_A": 0.49, "most_displaced_atom_of_the_slab": "Rh, by 1.44 Å, with its neighbours 1 Co at 2.29, 1 Rh at 2.52, 1 Rh at 2.53, 1 Rh at 2.66, 1 Rh at 2.91 Å", "adatom's_Bader_charge_e": 0.3, "adatom's_Hirshfeld_moment_muB": 1.97, "cell's_moment_muB": 3.08, "change_in_the_work_function_eV": 0.01, "adatom's_rough_share_of_the_motion_along_the_path": 0.59, "atoms_around_the_adatom_A": "Co 0.00 0.00 0.00; Rh -0.02 -2.28 0.27; Rh 1.36 0.84 -1.76; Rh -1.37 0.84 -1.76; Rh -0.01 2.69 -0.48; Rh 2.54 -1.05 -0.46; Rh -2.55 -1.06 -0.46; Rh -0.01 -1.05 -3.06; Rh 1.34 -2.95 -1.75; Rh -1.35 -2.95 -1.76; Rh 2.67 2.72 -0.48; Rh -2.68 2.72 -0.48; Rh -0.01 2.74 -3.07; Rh 2.66 -1.05 -3.06"}, "end of the exchange": {"nearest_neighbours_A": "1 Rh at 2.48, 2 Rh at 2.52, 1 Rh at 2.56, 1 Rh at 2.57, 1 Rh at 2.58, 1 Rh at 2.66, 1 Rh at 2.68", "height_over_the_clean_slab's_outermost_atom_A": -0.07, "most_displaced_atom_of_the_slab": "Rh, by 2.49 Å, with its neighbours 1 Co at 2.48, 1 Rh at 2.50, 1 Rh at 2.56, 1 Rh at 2.59, 1 Rh at 2.68 Å", "place": "in the place of the atom that it pushed out", "adatom's_Bader_charge_e": 0.32, "adatom's_Hirshfeld_moment_muB": 1.89, "cell's_moment_muB": 2.95, "change_in_the_work_function_eV": -0.07, "atoms_around_the_adatom_A": "Co 0.00 0.00 0.00; Rh -1.23 -1.73 1.28; Rh 1.34 -1.81 -1.13; Rh 0.00 0.07 -2.52; Rh -1.33 -1.81 -1.22; Rh 1.31 1.92 -1.10; Rh -1.33 1.92 -1.11; Rh 2.66 0.06 0.07; Rh -2.68 0.02 0.10; Rh 2.67 0.07 -2.50; Rh -2.68 0.07 -2.52; Rh 0.00 -3.68 0.10; Rh 0.00 3.84 0.07"}}, "clean_surface": {"work_function_eV": {"PBEsol": 4.78, "r²SCAN+rVV10": 4.71, "RPBE": 4.5}, "top_layer's_d_band_centre_from_the_Fermi_level_eV": {"PBEsol": {"Rh": -1.75}}, "largest_Hirshfeld_moment_of_an_atom_muB": {"PBEsol": 0.0, "r²SCAN+rVV10": 0.97, "RPBE": 0.0}}, "free_atom": {"moment_muB": {"PBEsol": 3.0, "r²SCAN+rVV10": 3.0, "RPBE": 3.0}}, "notes_on_the_results": {"doubts": ["The clean slab is magnetic in r²SCAN+rVV10 (up to 0.97 μB on an atom), but not in PBEsol and RPBE. That magnetism may be an error of the functional, which its values then carry."]}, "run_times": ["r²SCAN+rVV10 relaxation of a bulk metal in the DFT code (1 atoms): 9 s on 8 vCPUs (AMD EPYC).", "r²SCAN+rVV10 relaxation of a clean slab (84 atoms): 2,043 s on 16 vCPUs (AMD EPYC).", "PBEsol relaxation of a bulk metal in the DFT code (1 atoms): 8 s on 8 vCPUs (AMD EPYC).", "PBEsol relaxation of a clean slab, 2 runs (84 atoms): 88 to 456 s each on 16 vCPUs (AMD EPYC).", "search for sites and paths on the learned potential PET-OMat-S v1.0.0 (85 atoms): 103 s on 8 vCPUs (AMD EPYC).", "PBEsol single points that steer the search in the DFT code, 5 runs (85 atoms): 134 to 301 s each on 16 vCPUs (AMD EPYC, Intel Xeon).", "search for sites and paths on the learned potential PET-OMat-S v1.0.0, corrected to the DFT points so far, 3 runs (85 atoms): 126 to 190 s each on 8 vCPUs (AMD EPYC).", "PBEsol points that settle a minimum, and its search for lower states, in the DFT code, 2 runs (85 atoms): 349 to 388 s each on 16 vCPUs (AMD EPYC).", "PBEsol points that settle a saddle, and its search for lower states, in the DFT code, 3 runs (85 atoms): 395 to 1,500 s each on 16 vCPUs (AMD EPYC, Intel Xeon).", "PBEsol single point of a clean slab, with the search for lower states, in the DFT code (84 atoms): 378 s on 16 vCPUs (AMD EPYC).", "PBEsol states of a free atom in the DFT code (1 atoms): 26 s on 8 vCPUs (AMD EPYC).", "PBEsol single points for the adatom's vibrations in the DFT code, 3 runs (85 atoms): 789 to 1,392 s each on 16 vCPUs (AMD EPYC 9755, Intel Xeon Platinum 8259CL).", "r²SCAN+rVV10 single point of a clean slab, with the search for lower states, in the DFT code (84 atoms): 1,381 s on 16 vCPUs (AMD EPYC 9755).", "r²SCAN+rVV10 states of a free atom in the DFT code (1 atoms): 152 s on 8 vCPUs (AMD EPYC).", "r²SCAN+rVV10 points that settle a minimum, and its search for lower states, in the DFT code (85 atoms): 1,895 s on 16 vCPUs (AMD EPYC).", "r²SCAN+rVV10 points that settle a saddle, and its search for lower states, in the DFT code, 3 runs (85 atoms): 1,846 to 2,251 s each on 16 vCPUs (AMD EPYC, Intel Xeon).", "RPBE relaxation of a bulk metal in the DFT code (1 atoms): 8 s on 8 vCPUs (AMD EPYC).", "RPBE relaxation of a clean slab, 2 runs (84 atoms): 84 to 387 s each on 16 vCPUs (AMD EPYC).", "RPBE single point of a clean slab, with the search for lower states, in the DFT code (84 atoms): 395 s on 16 vCPUs (AMD EPYC).", "RPBE states of a free atom in the DFT code (1 atoms): 30 s on 8 vCPUs (AMD EPYC).", "RPBE points that settle a minimum, and its search for lower states, in the DFT code (85 atoms): 551 s on 16 vCPUs (AMD EPYC).", "RPBE points that settle a saddle, and its search for lower states, in the DFT code, 3 runs (85 atoms): 720 to 1,732 s each on 16 vCPUs (AMD EPYC, Intel Xeon)."]}